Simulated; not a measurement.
{"series": "Responses to fields and strains: Fluorite oxides with 2 Sc on cation sites and 1 anion vacancy, in a cell of 32 formula units, as a (001) film at -3% strain", "what_changes": "the host", "about": "These values are gathered from the members' own records, and the series may have further members that aren't given here. A pair of members is compared in the methods that have both. The methods disagree on it if two put it in opposite orders, each by more than any stated margin, and it's otherwise too close to tell if one is within that margin. Signs are counted likewise. A percentage is null where the mean size is within the margin. Agreement between methods doesn't show that they're right.", "quantities": [{"quantity": "the polar phase's static permittivity normal to the film", "methods_and_checks": ["DFT, for one domain at 0 K, from structures that the learned potential PET-MAD proposed. Each functional has its own relaxations. Against measurements, the static permittivity of stress-free cells in r²SCAN+rVV10 had errors of −31 to +145% (8 values) in HfO2 and its alloys and −11 to +27% (6 values) in ZrO2 and its alloys."], "members": [{"member": "Hf0.5Zr0.5O2", "r²SCAN+rVV10": 24.0, "r²SCAN": 24.2, "PBEsol": 24.8, "LDA": 24.2}, {"member": "HfO2", "r²SCAN+rVV10": 21.0, "r²SCAN": 21.4, "PBEsol": 21.9, "LDA": 21.0}, {"member": "ZrO2", "r²SCAN+rVV10": 27.2, "r²SCAN": 27.4, "PBEsol": 28.0, "LDA": 27.9}], "agreement": {"margin": 0.3, "all methods": {"on_each_member's_sign": {"agree": 3, "disagree": 0}, "on_each_pair's_order": {"agree": 3, "disagree": 0}}, "r²SCAN against r²SCAN+rVV10": {"on_each_member's_sign": {"agree": 3, "disagree": 0}, "on_each_pair's_order": {"agree": 3, "disagree": 0}, "mean_difference": 0.267, "mean_absolute_difference_as_percent_of_the_mean_size": 1.1, "mean_absolute_difference_in_changes_between_members_as_percent_of_their_mean_size": 3.2}, "PBEsol against r²SCAN+rVV10": {"on_each_member's_sign": {"agree": 3, "disagree": 0}, "on_each_pair's_order": {"agree": 3, "disagree": 0}, "mean_difference": 0.833, "mean_absolute_difference_as_percent_of_the_mean_size": 3.5, "mean_absolute_difference_in_changes_between_members_as_percent_of_their_mean_size": 1.6}, "LDA against r²SCAN+rVV10": {"on_each_member's_sign": {"agree": 3, "disagree": 0}, "on_each_pair's_order": {"agree": 3, "disagree": 0}, "mean_difference": 0.3, "mean_absolute_difference_as_percent_of_the_mean_size": 1.2, "mean_absolute_difference_in_changes_between_members_as_percent_of_their_mean_size": 11.3}}}, {"quantity": "the polar phase's e33, in C/m²", "methods_and_checks": ["DFT, for one domain at 0 K, from structures that the learned potential PET-MAD proposed. Each functional has its own relaxations. Signs are for an axis along the polarisation, as counted from the fluorite structure. This quantity wasn't checked against measurements in HfO2 or ZrO2."], "members": [{"member": "Hf0.5Zr0.5O2", "r²SCAN+rVV10": -0.34, "r²SCAN": -0.15, "PBEsol": -0.28, "LDA": -0.49}, {"member": "HfO2", "r²SCAN+rVV10": -0.38, "r²SCAN": -0.2, "PBEsol": -0.31, "LDA": -0.5}, {"member": "ZrO2", "r²SCAN+rVV10": -0.36, "r²SCAN": -0.13, "PBEsol": -0.3, "LDA": -0.56}], "agreement": {"margin": 0.015, "all methods": {"on_each_member's_sign": {"agree": 3, "disagree": 0}, "on_each_pair's_order": {"agree": 0, "disagree": 2, "too_close_to_tell": 1}}, "r²SCAN against r²SCAN+rVV10": {"on_each_member's_sign": {"agree": 3, "disagree": 0}, "on_each_pair's_order": {"agree": 2, "disagree": 1}, "mean_difference": 0.2, "mean_absolute_difference_as_percent_of_the_mean_size": 55.6, "mean_absolute_difference_in_changes_between_members_as_percent_of_their_mean_size": 125.0}, "PBEsol against r²SCAN+rVV10": {"on_each_member's_sign": {"agree": 3, "disagree": 0}, "on_each_pair's_order": {"agree": 2, "disagree": 0, "too_close_to_tell": 1}, "mean_difference": 0.0633, "mean_absolute_difference_as_percent_of_the_mean_size": 17.6, "mean_absolute_difference_in_changes_between_members_as_percent_of_their_mean_size": 25.0}, "LDA against r²SCAN+rVV10": {"on_each_member's_sign": {"agree": 3, "disagree": 0}, "on_each_pair's_order": {"agree": 1, "disagree": 1, "too_close_to_tell": 1}, "mean_difference": -0.157, "mean_absolute_difference_as_percent_of_the_mean_size": 43.5, "mean_absolute_difference_in_changes_between_members_as_percent_of_their_mean_size": 200.0}}}, {"quantity": "the polar phase's d33 with its plane clamped, in pm/V", "methods_and_checks": ["DFT, for one domain at 0 K, from structures that the learned potential PET-MAD proposed. Each functional has its own relaxations. Signs are for an axis along the polarisation, as counted from the fluorite structure. This quantity wasn't checked against measurements in HfO2 or ZrO2."], "members": [{"member": "Hf0.5Zr0.5O2", "r²SCAN+rVV10": -0.79, "r²SCAN": -0.34, "PBEsol": -0.68, "LDA": -1.1}, {"member": "HfO2", "r²SCAN+rVV10": -0.83, "r²SCAN": -0.45, "PBEsol": -0.71, "LDA": -1.09}, {"member": "ZrO2", "r²SCAN+rVV10": -0.85, "r²SCAN": -0.31, "PBEsol": -0.72, "LDA": -1.27}], "agreement": {"margin": 0.05, "all methods": {"on_each_member's_sign": {"agree": 3, "disagree": 0}, "on_each_pair's_order": {"agree": 0, "disagree": 1, "too_close_to_tell": 2}}, "r²SCAN against r²SCAN+rVV10": {"on_each_member's_sign": {"agree": 3, "disagree": 0}, "on_each_pair's_order": {"agree": 0, "disagree": 0, "too_close_to_tell": 3}, "mean_difference": 0.457, "mean_absolute_difference_as_percent_of_the_mean_size": 55.5, "mean_absolute_difference_in_changes_between_members_as_percent_of_their_mean_size": null}, "PBEsol against r²SCAN+rVV10": {"on_each_member's_sign": {"agree": 3, "disagree": 0}, "on_each_pair's_order": {"agree": 0, "disagree": 0, "too_close_to_tell": 3}, "mean_difference": 0.12, "mean_absolute_difference_as_percent_of_the_mean_size": 14.6, "mean_absolute_difference_in_changes_between_members_as_percent_of_their_mean_size": null}, "LDA against r²SCAN+rVV10": {"on_each_member's_sign": {"agree": 3, "disagree": 0}, "on_each_pair's_order": {"agree": 1, "disagree": 0, "too_close_to_tell": 2}, "mean_difference": -0.33, "mean_absolute_difference_as_percent_of_the_mean_size": 40.1, "mean_absolute_difference_in_changes_between_members_as_percent_of_their_mean_size": null}}}, {"quantity": "the tetragonal phase's static permittivity normal to the film, with its fourfold axis along the film's normal", "methods_and_checks": ["DFT, for one domain at 0 K, from structures that the learned potential PET-MAD proposed. Each functional has its own relaxations. Against measurements, the static permittivity of stress-free cells in r²SCAN+rVV10 had errors of −31 to +145% (8 values) in HfO2 and its alloys and −11 to +27% (6 values) in ZrO2 and its alloys."], "members": [{"member": "Hf0.5Zr0.5O2", "r²SCAN+rVV10": 18.3, "r²SCAN": 18.3, "PBEsol": 19.7, "LDA": 19.9}, {"member": "HfO2", "note": "In r²SCAN the tetragonal cell has distorted with the cell's own period, and only 57% of the Hf and Zr that could have eight bonds keep them. That can halve its permittivity. The other methods are in a less distorted form.", "r²SCAN+rVV10": 17.5, "r²SCAN": 18.5, "PBEsol": 18.7, "LDA": 18.8}, {"member": "ZrO2", "r²SCAN+rVV10": 18.9, "r²SCAN": 18.8, "PBEsol": 20.4, "LDA": 20.9}], "agreement": {"margin": 0.2, "all methods": {"on_each_member's_sign": {"agree": 3, "disagree": 0}, "on_each_pair's_order": {"agree": 2, "disagree": 0, "too_close_to_tell": 1}}, "r²SCAN against r²SCAN+rVV10": {"on_each_member's_sign": {"agree": 3, "disagree": 0}, "on_each_pair's_order": {"agree": 2, "disagree": 0, "too_close_to_tell": 1}, "mean_difference": 0.3, "mean_absolute_difference_as_percent_of_the_mean_size": 2.0, "mean_absolute_difference_in_changes_between_members_as_percent_of_their_mean_size": 78.6}, "PBEsol against r²SCAN+rVV10": {"on_each_member's_sign": {"agree": 3, "disagree": 0}, "on_each_pair's_order": {"agree": 3, "disagree": 0}, "mean_difference": 1.37, "mean_absolute_difference_as_percent_of_the_mean_size": 7.5, "mean_absolute_difference_in_changes_between_members_as_percent_of_their_mean_size": 21.4}, "LDA against r²SCAN+rVV10": {"on_each_member's_sign": {"agree": 3, "disagree": 0}, "on_each_pair's_order": {"agree": 3, "disagree": 0}, "mean_difference": 1.63, "mean_absolute_difference_as_percent_of_the_mean_size": 9.0, "mean_absolute_difference_in_changes_between_members_as_percent_of_their_mean_size": 50.0}}}, {"quantity": "the monoclinic phase's static permittivity normal to the film, with its long axis (when stress-free) along the film's normal and its twofold axis in the film's plane", "methods_and_checks": ["DFT, for one domain at 0 K, from structures that the learned potential PET-MAD proposed. Each functional has its own relaxations. Against measurements, the static permittivity of stress-free cells in r²SCAN+rVV10 had errors of −31 to +145% (8 values) in HfO2 and its alloys and −11 to +27% (6 values) in ZrO2 and its alloys."], "members": [{"member": "Hf0.5Zr0.5O2", "r²SCAN+rVV10": 15.1, "r²SCAN": 15.4, "PBEsol": 15.7, "LDA": 15.0}, {"member": "HfO2", "r²SCAN+rVV10": 14.4, "r²SCAN": 14.6, "PBEsol": 15.0, "LDA": 14.3}, {"member": "ZrO2", "r²SCAN+rVV10": 15.9, "r²SCAN": 16.1, "PBEsol": 16.4, "LDA": 15.7}], "agreement": {"margin": 0.2, "all methods": {"on_each_member's_sign": {"agree": 3, "disagree": 0}, "on_each_pair's_order": {"agree": 3, "disagree": 0}}, "r²SCAN against r²SCAN+rVV10": {"on_each_member's_sign": {"agree": 3, "disagree": 0}, "on_each_pair's_order": {"agree": 3, "disagree": 0}, "mean_difference": 0.233, "mean_absolute_difference_as_percent_of_the_mean_size": 1.5, "mean_absolute_difference_in_changes_between_members_as_percent_of_their_mean_size": 6.7}, "PBEsol against r²SCAN+rVV10": {"on_each_member's_sign": {"agree": 3, "disagree": 0}, "on_each_pair's_order": {"agree": 3, "disagree": 0}, "mean_difference": 0.567, "mean_absolute_difference_as_percent_of_the_mean_size": 3.7, "mean_absolute_difference_in_changes_between_members_as_percent_of_their_mean_size": 6.7}, "LDA against r²SCAN+rVV10": {"on_each_member's_sign": {"agree": 3, "disagree": 0}, "on_each_pair's_order": {"agree": 3, "disagree": 0}, "mean_difference": -0.133, "mean_absolute_difference_as_percent_of_the_mean_size": 0.9, "mean_absolute_difference_in_changes_between_members_as_percent_of_their_mean_size": 6.7}}}]}